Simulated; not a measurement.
{"formula": "Ni3TiS4", "space_group": "P-43m", "property": "magnetic ordering temperature, exchange couplings and magnons", "method": {"name": "r²SCAN linear response, with a classical Monte Carlo", "program": "The DFT code and UppASD 6.0.2"}, "notes": ["The spins are turned slightly, with all the electrons free to relax, and the energy is mapped on E = −Σ J e·e over pairs of unit vectors, so a positive J favours parallel spins.", "The model leaves out anisotropy, which can hold a collinear order against a small gain.", "The Curie–Weiss temperature is much rougher than an ordering temperature, and can have the wrong sign where couplings compete.", "A coupling's neighbours are the number of such pairs that an atom of its first site has, on average.", "The remaining notes are on the crystal's structure and ground state.", "Without a U, r²SCAN can turn an insulating sulfide or selenide with moments into a metal, as r²SCAN did GaV₄S₈ in our tests, though most such metals had no gap in HSE06 either.", "r²SCAN can give a metal moments that are too large, or that the real one lacks, and can choose the wrong order."], "caution": "Some of these results are doubtful; see the notes after them.", "structure": {"cell": {"a": 5.306}, "sites": [["Ni", "3c", 0, 0.5, 0.5], ["Ti", "1b", 0.5, 0.5, 0.5], ["S", "4e", 0.2537, 0.2537, 0.2537]], "relaxed_in": "r²SCAN", "starting_structure": "a calculated one from the Alexandria database"}, "values": {"neel_temperature_K": null, "mean_field_temperature_K": null, "curie_weiss_temperature_K": 146, "model_keeps_the_order": false, "magnon_bandwidth_meV": null, "mean_spins_with_what_they_induce_μB": {"Ni": 1.1}, "chief_couplings": [{"pair": "Ni–Ni", "distance_Å": 3.75, "neighbours": 5.33, "spins": "parallel", "J_meV": 12.1}, {"pair": "Ni–Ni", "distance_Å": 3.75, "neighbours": 2.67, "spins": "opposed", "J_meV": 3.6}, {"pair": "Ni–Ni", "distance_Å": 5.31, "neighbours": 6, "spins": "33% opposed", "J_meV": {"from": -4.8, "to": 6.4}}, {"pair": "Ni–Ni", "distance_Å": 6.5, "neighbours": 16, "spins": "67% opposed", "J_meV": {"from": -2.8, "to": -0.8}}, {"pair": "Ni–Ni", "distance_Å": 7.5, "neighbours": 12, "spins": "67% opposed", "J_meV": {"from": -6.9, "to": 3.0}}, {"pair": "Ni–Ni", "distance_Å": 8.39, "neighbours": 16, "spins": "33% opposed", "J_meV": {"from": -0.9, "to": 0.2}}, {"pair": "Ni–Ni", "distance_Å": 9.93, "neighbours": 32, "spins": "67% opposed", "J_meV": {"from": -0.3, "to": 0.8}}, {"pair": "Ni–Ni", "distance_Å": 11.26, "neighbours": 1.33, "spins": "parallel", "J_meV": 1.7}, {"pair": "Ni–Ni", "distance_Å": 11.26, "neighbours": 2.67, "spins": "opposed", "J_meV": -0.6}, {"pair": "Ni–Ni", "distance_Å": 11.26, "neighbours": 20, "spins": "27% opposed", "J_meV": 0.0}]}, "ground_state": {"method": "r²SCAN", "program": "dft", "energy_above_hull_meV_per_atom": 115, "magnetic_order": "antiferromagnetic", "kind_of_order_is_decided_in_this_method": null}, "notes_on_the_results": {"notes": ["With all its spins parallel, the crystal lies 19 meV per spin above this order in r²SCAN, which is far more than in the model. So its spins don't follow the model, and none of these values can be relied on.", "In this calculation it is a metal. The moment on S (0.15 μB) counts as induced, and not as a spin. Induced moments are by Hirshfeld's partitioning.", "All of one atom's couplings add up to: Ni +63.7 meV. In such a sum each counts as positive where it favours this order. The model fades them out between 12 and 24 Å, and each sum is of the faded ones, though the chief couplings are given whole. Pairs that the crystal's symmetry relates have different couplings in this order, which no Heisenberg model on a rigid lattice would give. One cause may be that the order strains the cell, so that the pairs' lengths differ from those listed by up to 0.13 Å. The couplings are therefore averaged, and then add up to: Ni +32.8 meV. In the model, parallel spins lie 2.5 meV per spin below this order, with the structure held.", "Cooled in UppASD, the model ends in a spiral or canted state, 5.4 meV per spin below this order. That gain is 24.7% of the cooled state's energy. In that state the Ni–Ni pairs at 3.75 Å that are opposed in this order have a mean cosine of +0.70, and the Ni–Ni pairs at 7.50 Å that are opposed in this order have a mean cosine of +0.16. That is for the averaged couplings. With those that were calculated, a small turn lowers this order's energy markedly, so a canted state or another order may lie lower.", "In a classical Monte Carlo (UppASD) the cooled state orders at 44 K, against 168 K in mean field. Since that state isn't the collinear order that was calculated, neither of its temperatures is given as a value. Couplings from small turns may not hold so far from the calculated order, so they suggest only that turning some spins would lower it. Moments this small change their size as they turn, which the model leaves out, so the temperatures may be wrong by a factor of two or more.", "The response is on a k-mesh of 432 points, with a smearing of 0.1 eV.", "A metal's distant couplings converge slowly. In our test on 142 metals of up to 16 atoms, by the force theorem, a k-mesh 1.5 times as fine, with the couplings faded out by 36 Å, changed the mean-field temperature by a median 1%. It changed those stiffnesses and magnon speeds that we would give as values by a median 3%, and one in ten by over 14%, and it reversed the order's stability against small turns in 9 of the metals.", "The remaining notes are on the crystal's structure and ground state.", "Whether the kind of order is decided isn't given, since it didn't pass our checks.", "In its magnetic order, a distortion strains the crystal by up to 1.4% and shifts atoms by up to 0.02 Å, which is averaged out in the structure that is given."]}, "run_times": {"this_property": ["r²SCAN single point (16 atoms, 48 k-points, spin-polarised, light settings): 25 s on 4 vCPUs (Intel Xeon).", "r²SCAN single point with exchange couplings (16 atoms, 432 k-points, spin-polarised): 9.7 min on 16 vCPUs (Intel Xeon).", "UppASD, classical Heisenberg Monte Carlo temperature scan with the model's ground state (6 spins and 3,436 couplings per cell, supercells of some thousands of spins): 13 min on 2 vCPUs (AMD EPYC).", "Together these used 3.1 vCPU-hours."]}}